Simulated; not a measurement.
{"formula": "CaZr2Ni9", "space_group": "R-3m", "property": "magnetocrystalline anisotropy and orbital moments", "method": {"name": "r²SCAN with spin–orbit coupling, in the projected form, by second variation, summed by tetrahedra, without the spins' canting", "program": "dft", "known_error": "On 20 ferromagnetic metals in our tests, given their measured structures and orders, it had the measured easy direction for 16 and the anisotropy constant within a factor of two for 10, but another order can reverse its sign. r²SCAN has no unique form for spins that can tilt. On 60 random magnets with small cells, in the DFT code but with smearing, older PAW data and coarser k-meshes, the spin–orbit part in its multicollinear form, which we trust less, differed from the projected form's by a median of 21%, and had the other sign for 6."}, "notes": ["The anisotropy is for 0 K, and includes the dipolar energy. We haven't tested the orbital moments against measurements.", "An element's sites are numbered as they come in the structure."], "caution": "Some of these results are doubtful; see the notes after them.", "structure": {"cell": {"a": 4.865, "c": 23.535}, "sites": [["Ca", "3a", 0, 0, 0], ["Zr", "6c", 0, 0, 0.139], ["Ni", "3b", 0, 0, 0.5], ["Ni", "6c", 0, 0, 0.3335], ["Ni", "18h", 0.1641, 0.8359, 0.2485]], "relaxed_in": "r²SCAN", "starting_structure": "a calculated one from the Alexandria database"}, "values": {"anisotropy_constant_MJ_per_m3": 0.0071, "anisotropy_energy_meV_per_magnetic_atom": 0.0009, "easy_axis": "c", "direction_is_clear_of_the_k_point_error": false, "spin_magnetisation_T": 0.11, "orbital_moments_μB": {"spins along c": {"Zr": -0.005, "Ni1": 0.007, "Ni2": 0.025, "Ni3": 0.013}, "spins along a": {"Zr": -0.004, "Ni1": 0.006, "Ni2": 0.037, "Ni3": 0.013}}}, "ground_state": {"method": "r²SCAN", "program": "dft", "energy_above_hull_meV_per_atom": 48, "magnetic_order": "ferromagnetic", "kind_of_order_is_decided_in_this_method": false}, "notes_on_the_results": {"notes": ["Spin–orbit coupling is added to the collinear state by second variation. In r²SCAN the spin moments within atomic spheres are Zr −0.08, Ni1 0.13, Ni2 0.36, Ni3 0.21 μB.", "The easy axis comes out as c. Spins at right angles to it, along a, cost 0.0009 meV per magnetic atom more, so K = 0.0071 MJ/m³, to within about 0.0249 from the k-points and how they are summed. K is too near its error, so which direction is easier isn't settled.", "In meV per magnetic atom, the energy along a less that along c is made of −0.0055 from spin–orbit coupling in second variation with smearing, +0.0063 from removing the smearing and +0.0001 from the dipolar fields between the atoms (without a sample's shape). Half the change in each element's spin–orbit energy is Ca +0.0001, Zr −0.0003, Ni −0.0053. That splits what two elements cause together equally between them, and would add up to the first part if second order were exact. The shares leave out what removing the smearing adds, so they are at best a rough guide to which element causes the anisotropy.", "Orbital moments are means over a site's atoms, projected on orthogonalised (Löwdin) atomic orbitals, in second variation, and positive where parallel to the atom's spin.", "The anisotropy field 2|K|/M would be 0.164 T and the hardness 0.87, but no field, magnetic hardness or energy product is given as a value, since K's sign isn't settled.", "The dipolar part is summed over the spin density of the run without spin–orbit coupling. It leaves out each atom's field on itself, taking an atom to be all the points that lie nearest to it.", "In its projected form, r²SCAN sees the spin density only along the direction that is being tested, so a tilt of the spins away from that direction has no exchange field. Symmetry lets the spins cant when they lie along some of these directions. The projected form leaves out the energy of that canting, which can exceed the whole anisotropy, and reverse its sign.", "The finest k-mesh has 2,048 points. The directions' energies are summed on it by tetrahedra, which have no smearing but converge more slowly with the k-mesh. The density, the spin and orbital moments and the elements' shares have a Gaussian smearing of 0.1 eV. The PAW data and the cutoff, of 528 eV, are the defaults of the DFT code.", "The remaining notes are on the crystal's structure and ground state.", "The magnetic order is undecided, since the lowest states are too close to rank with confidence. DFT often gives a metal weak moments that the real one lacks, so this one's may not be real."]}, "run_times": {"this_property": ["r²SCAN single point (12 atoms, 256 k-points, spin-polarised): 41 s on 4 vCPUs (Intel Xeon).", "NumPy and SciPy, dipolar sum over the spin density: 8 s on 4 vCPUs (Intel Xeon).", "r²SCAN single point with force-theorem magnetic anisotropy, continued from the converged state (12 atoms, 256 k-points, 2,048-point k-mesh for the non-self-consistent bands, spin-polarised): 6.3 min on 4 vCPUs (Intel Xeon).", "Together these used 28 vCPU-minutes."]}}